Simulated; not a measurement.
{"formula": "Ba2AlGe3", "space_group": "Pmm2", "property": "plasma frequency and Fermi velocity", "method": {"name": "r²SCAN", "program": "The DFT code and BoltzTraP2 26.3.1", "known_error": "In our tests on 28 metals, its plasma frequencies missed the measured ones by 13% in the median and were mostly too high, most of all in the magnets Fe and FeSn, at 1.7 and 2.6 times the measured."}, "notes": ["BoltzTraP2 interpolated the bands from 520 irreducible k-points. The sums over the Fermi surface are at 300 K, without spin–orbit coupling. The plasma frequency is Drude's, unscreened. All electrons are taken to have one mean free path λ, which isn't calculated. Correlations that make electrons heavier are left out."], "structure": {"cell": {"a": 4.428, "b": 5.082, "c": 7.505}, "sites": [["Ba", "1a", 0, 0, 0], ["Ba", "1c", 0.5, 0, 0.4749], ["Al", "1b", 0, 0.5, 0.6565], ["Ge", "1b", 0, 0.5, 0.3211], ["Ge", "1d", 0.5, 0.5, 0.1536], ["Ge", "1d", 0.5, 0.5, 0.8158]], "relaxed_in": "r²SCAN", "starting_structure": "a calculated one from the Alexandria database"}, "values": {"plasma_frequency_eV": 3.67, "rms_fermi_velocity_1e5_m_per_s": 5.68, "resistivity_times_mean_free_path_1e-16_ohm_m2": 21.7, "lowest_plasma_frequency_eV": 2.14, "highest_plasma_frequency_eV": 4.57, "resistivity_times_mean_free_path_along_best_axis_1e-16_ohm_m2": 14.3, "resistivity_times_mean_free_path_along_worst_axis_1e-16_ohm_m2": 56.2}, "ground_state": {"method": "r²SCAN", "program": "dft", "energy_above_hull_meV_per_atom": 66, "magnetic_order": "none"}, "notes_on_the_results": {"notes": ["The plasma frequency is 4.57 eV along a, 3.86 along c and 2.14 along b, with a root mean square of 3.67. On their own k-mesh, these sums have 0.45 states per eV and atom at the Fermi level.", "The resistivity times λ is 14.3 × 10⁻¹⁶ Ω m² along a, 20.0 along c and 56.2 along b, with a harmonic mean of 21.7."]}, "run_times": {"this_property": ["r²SCAN single point with band energies (6 atoms, 280 k-points, bands at 90 k-points): 19 s on 4 vCPUs (AMD EPYC).", "r²SCAN single point with band energies, 4 runs (6 atoms, 280 k-points): from 9 s (bands at 210 k-points) to 14 s (bands at 320 k-points) on 16 vCPUs (AMD EPYC), summing to 48 s.", "BoltzTraP2, band interpolation and Boltzmann transport, 3 runs (6 atoms, 4 bands): from 4 s (90 irreducible k-points) to 5 s (520 irreducible k-points) on 4 vCPUs (Intel Xeon), summing to 14 s.", "Together these used 15 vCPU-minutes."]}}